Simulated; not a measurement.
{"formula": "Ba2GaGeN", "space_group": "P2_1/m", "property": "band gap under pressure", "method": {"name": "r²SCAN+rVV10, from cells of slightly less and more volume with the shape and atoms relaxed, at 0 K", "program": "dft", "known_error": "In our tests of r²SCAN on nine mostly stiff crystals without moments, the gap's dE/d ln V was on average 1.0 eV from the measured one and its dE/dP 7 meV per GPa, though a soft crystal's error per GPa can be many times that."}, "caution": "Some of these results are doubtful; see the notes after them.", "values": {"gap_slope_with_pressure_meV_per_GPa": -1.5, "gap_slope_with_log_volume_eV": 0.07, "least_direct_gap_slope_with_log_volume_eV": 0.85, "hydrostatic_bulk_modulus_GPa": 45.2}, "structure": {"cell": {"a": 7.246, "b": 4.184, "c": 9.265, "beta": 108.86}, "sites": [["Ba", "2e", 0.1887, 0.25, 0.3819], ["Ba", "2e", 0.2033, 0.25, 0.9609], ["Ga", "2e", 0.5398, 0.25, 0.754], ["Ge", "2e", 0.6575, 0.25, 0.297], ["N", "2e", 0.8146, 0.25, 0.8281]], "relaxed_in": "r²SCAN+rVV10", "starting_structure": "a measured one from the Crystallography Open Database"}, "ground_state": {"method": "r²SCAN+rVV10", "program": "dft", "energy_above_hull_meV_per_atom": 0, "band_gap_eV": 0.1, "magnetic_order": "none"}, "notes_on_the_results": {"notes": ["With 1% less and more volume (steps of 0.01 in ln V), and the shape and atoms relaxed, the pressure changes by +0.46 and −0.44 GPa, which is a bulk modulus of 45.2 GPa. Each 1% of volume changes a by 0.28%, b by 0.27% and c by 0.48%, and the angles too.", "The r²SCAN+rVV10 gap changes by −1 meV when squeezed and by 0 meV when stretched, so dE/d ln V is 0.07 eV and dE/dP is −1.5 meV per GPa.", "The least direct gap changes by −9 meV when squeezed and by +8 meV when stretched, so its dE/d ln V is 0.85 eV and its dE/dP is −18.9 meV per GPa.", "A slope of under 1 eV in the volume is within the method's error, so even its sign is unsure.", "The remaining notes are on the crystal's structure and ground state.", "In r²SCAN+rVV10, a gap as narrow as this crystal's is often half the real one, or less."]}, "run_times": {"this_property": ["r²SCAN+rVV10 relaxation in a fixed cell, 7 runs (10 atoms, 144 k-points): from 7 s (1 step) to 19 s (5 steps) on 16 vCPUs (AMD EPYC), summing to 89 s.", "r²SCAN+rVV10 single point with band energies, 3 runs (10 atoms, 96 k-points, bands at 161 k-points): 8 to 11 s each on 16 vCPUs (AMD EPYC), summing to 27 s.", "Together these used 31 vCPU-minutes."]}}